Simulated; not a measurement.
{"formula": "C4H8Cl2NpO3", "space_group": "C2/c", "property": "Mössbauer parameters", "of": {"nucleus": "237Np"}, "method": {"name": "r²SCAN+rVV10", "program": "dft", "known_error": "In our tests its isomer shifts missed 6 measured ones by 6 mm/s on average, of a range of 92."}, "notes": ["The parameters are for atoms at rest. They are calculated with harder PAW data than usual. Velocities are for the γ ray of 59.54 keV. The coupling is eQVzz, for the ground level's tabulated quadrupole moment Q of +3886 mb (Stone, IAEA, INDC(NDS)-0833, 2021).", "The isomer shift is against NpAl₂, from the density at the nucleus by a straight line that is fitted to the measured shifts of 6 sites. So few sites, of which only one is in a metal, make the known error itself unsure. The one of Np(VI) was missed by 16 mm/s when it was left out of the fit. We haven't compared this nucleus's calculated couplings with measured ones.", "Spin–orbit coupling is left out, which can move the gradients at and beside Np. In our tests it moved some heavy elements' by next to nothing, and Bi's in Bi₂Se₃ by over half.", "The gradients are those of the magnetic state, whose order, uneven filling of the orbitals or slight distortion can give a site a gradient or an asymmetry that the structure's symmetry forbids.", "The remaining notes are on the crystal's structure and ground state.", "A partly filled 5f shell has several states in r²SCAN, and a calculation can end in one that is up to 0.1 eV per atom above the lowest, with another gap and another ranking of the magnetic orders.", "The ground state's moments on neptunium are the spins alone, without the orbital moments that spin–orbit coupling brings. The real moments on neptunium, and their order, may be quite different, or they may vanish.", "r²SCAN puts the filled 5f levels of neptunium too high and the empty ones too low, so the real gap may be much wider than r²SCAN's.", "With spin–orbit coupling a gap in r²SCAN+rVV10 is usually too narrow, so it needn't be nearer the real one than the gap without.", "r²SCAN+rVV10 can choose the wrong magnetic order, or give one to a crystal that really has none."], "caution": "The crystal's structure or ground state is in some doubt; see the notes after the results.", "structure": {"cell": {"a": 10.532, "b": 9.938, "c": 8.681, "beta": 110.82}, "sites": [["Np", "4e", 0, 0.0586, 0.25], ["H", "8f", 0.0752, 0.4676, 0.9368], ["H", "8f", 0.1358, 0.4033, 0.786], ["H", "8f", 0.1582, 0.3712, 0.1881], ["H", "8f", 0.1972, 0.3375, 0.4016], ["C", "8f", 0.0731, 0.4812, 0.8112], ["C", "8f", 0.1217, 0.379, 0.2909], ["O", "4e", 0, 0.2946, 0.25], ["O", "8f", 0.1772, 0.0614, 0.3275], ["Cl", "8f", 0, 0.158, 0.5549]], "relaxed_in": "r²SCAN+rVV10", "starting_structure": "a measured one from the Crystallography Open Database"}, "values": {"sites": {"Np": {"isomer_shift_mm_per_s": -41, "quadrupole_coupling_mm_per_s": null}}}, "ground_state": {"method": "r²SCAN+rVV10", "program": "dft", "energy_above_hull_meV_per_atom": 171, "magnetic_order": "antiferromagnetic", "kind_of_order_is_decided_in_this_method": false}, "notes_on_the_results": {"notes": ["At Np the calculation gives a quadrupole coupling eQVzz of +203.28 mm/s, from Vzz = +104 towards a neighbouring O and η = 0.39, with Vzz in 10²¹ V/m².", "No quadrupole coupling is given as a value, since the f shell may be partly filled, and this calculation can't be relied on for which of its orbitals are filled.", "No hyperfine field is given, since at Np it usually comes mostly from the 5f electrons' orbital moment, which needs spin–orbit coupling.", "The remaining notes are on the crystal's structure and ground state.", "Its volume ends 6% smaller than in the measured structure from which it began. The calculation leaves out thermal and zero-point expansion.", "The magnetic order is undecided, since the lowest states are too close to rank with confidence.", "The gap depends on the order: in r²SCAN+rVV10 and on the same k-points, another state, with a net moment of 1.0 μB per formula unit, has a gap that is 0.15 eV narrower."]}, "run_times": {"this_property": ["r²SCAN+rVV10 single point with electric field gradients (36 atoms, 100 k-points, spin-polarised, 800 eV cutoff): 3.8 min on 16 vCPUs (AMD EPYC)."]}}